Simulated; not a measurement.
{"formula": "Na2LiCrF6", "space_group": "P2_1/c", "property": "refractive index and optical absorption", "method": {"name": "r²SCAN+U by independent particles, moved to HSE06's gap, without excitons, local fields, phonons or spin–orbit coupling", "program": "dft", "known_error": "We have no test on magnets, and in our tests on 54 other crystals with direct gaps over 1.2 eV, it missed the refractive index measured below the gap by 3% on average."}, "notes": ["In a magnet one shift for all transitions is crude, and those within an ion's own shell, which colour many such crystals, are missing.", "The onsets share the error of HSE06's gap. In our tests on 44 magnetic insulators of 3d metals, HSE06 missed the measured gap, mostly an edge of absorption, by 0.7 eV on average, and was usually too wide.", "The remaining notes are on the crystal's structure and ground state.", "In our tests on five chlorides and bromides, the gap in r²SCAN with a U was up to 1.5 eV too narrow. We have tested no fluoride, whose gap may be several eV too narrow.", "r²SCAN+U can choose the wrong magnetic order, or give one to a crystal that really has none."], "caution": "The crystal's structure or ground state is in some doubt; see the notes after the results.", "structure": {"cell": {"a": 5.289, "b": 5.463, "c": 9.198, "beta": 124.75}, "sites": [["Na", "4e", 0.2336, 0.0563, 0.7488], ["Li", "2a", 0, 0, 0], ["Cr", "2d", 0.5, 0, 0.5], ["F", "4e", 0.161, 0.196, 0.4526], ["F", "4e", 0.2573, 0.7117, 0.4487], ["F", "4e", 0.3518, 0.03, 0.2567]], "relaxed_in": "r²SCAN+U (U = 1 eV on Cr)", "starting_structure": "a calculated one from the Alexandria database"}, "values": {"refractive_index_at_long_wavelengths": 1.45, "electronic_permittivity": 2.09, "refractive_index_at_589_nm": 1.46, "birefringence_at_long_wavelengths": 0.003, "birefringence_at_589_nm": 0.003, "abbe_number": 77, "onset_of_direct_absorption_at_1_per_μm_eV": 6.09, "onset_above_band_gap_eV": 0.15, "onset_of_direct_absorption_at_10_per_μm_eV": 8.59, "direct_absorption_at_589_nm_per_μm": 0, "efficiency_of_an_ideal_solar_cell_0.5_μm_thick_by_direct_absorption_percent": 0.0}, "ground_state": {"method": "r²SCAN+U", "program": "dft", "energy_above_hull_meV_per_atom": 2, "magnetic_order": "ferromagnetic", "kind_of_order_is_decided_in_this_method": false}, "notes_on_the_results": {"notes": ["Every transition is moved up by 1.77 eV, which makes the least direct gap 5.95 eV, as in HSE06. That is also its band gap, to within 0.02 eV.", "The transition across r²SCAN+U's least direct gap, at Γ, is forbidden or nearly so: its Kane energy 2|p|²/m is under 0.01 eV. The first transition at that point whose mean Kane energy is 1 eV or more lies 2.79 eV higher.", "The polarisations' onsets lie close together: their spread, from where one reaches 1 per μm to where all do, is 0.02 eV.", "Up to 13 eV, the mean ε₂, smoothed by 0.1 eV, has peaks of 1.8 at 8.8 eV, 2.1 at 9.4 eV, 3.5 at 10.1 eV and 1.7 at 11.3 eV.", "The remaining notes are on the crystal's structure and ground state.", "Learned potentials relaxed some other structures of this formula and put them higher, and DFT didn't calculate them, so one may still be lower.", "The magnetic order is undecided, since the lowest states are too close to rank with confidence.", "The gap depends on the order: in r²SCAN+U and on the same k-points, another state, with opposed spins and no net moment, has a gap that is 0.08 eV wider."]}, "run_times": {"this_property": ["HSE06 single point with band energies (20 atoms, 24 k-points, bands at 4 k-points, spin-polarised): 42 s on 16 vCPUs (Intel Xeon).", "r²SCAN+U single point with independent-particle optics (20 atoms, 200 k-points, 100-point k-mesh for the optics, 142 bands, k·p interpolation between the k-points, spin-polarised): 65 s on 16 vCPUs (Intel Xeon).", "r²SCAN+U single point with independent-particle optics (20 atoms, 200 k-points, 1 k-point for the optics, 42 empty bands, spin-polarised): 42 s on 16 vCPUs (Intel Xeon).", "Together these used 40 vCPU-minutes."]}}